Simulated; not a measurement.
{"formula": "CoRuSe4", "space_group": "P2_1/c", "property": "band gap", "method": {"name": "HSE06, without phonons or spin–orbit coupling", "program": "dft", "known_error": "In our tests HSE06 and r²SCAN disagreed on which magnets are half-metals, as on Co₂MnSi and Co₂FeSi, and we have no test of one spin's gap against measurement."}, "notes": ["HSE06 exaggerates a metal's splitting of the spins, and can make a half-metal of one that really has no such gap, or no moments.", "The calculation keeps the crystal's symmetry, so it could miss a gap that needs orbitals or charges to order, or atoms to pair.", "The remaining notes are on the crystal's structure and ground state.", "Without a U, r²SCAN can turn an insulating sulfide or selenide with moments into a metal, as r²SCAN did GaV₄S₈ in our tests, though most such metals had no gap in HSE06 either.", "r²SCAN can give a metal moments that are too large, or that the real one lacks, and can choose the wrong order."], "values": {"band_gap_eV": 0.0, "gap_of_one_spin_eV": 1.46}, "structure": {"cell": {"a": 5.91, "b": 5.949, "c": 5.965, "beta": 90.54}, "sites": [["Co", "2a", 0, 0, 0], ["Ru", "2d", 0.5, 0, 0.5], ["Se", "4e", 0.1171, 0.1204, 0.617], ["Se", "4e", 0.3786, 0.6184, 0.6184]], "relaxed_in": "r²SCAN", "starting_structure": "a calculated one, made by putting other elements into a structure from the Materials Project or the Crystallography Open Database and relaxing it with the learned potential PET-OMat"}, "ground_state": {"method": "r²SCAN", "program": "dft", "energy_above_hull_meV_per_atom": 22, "band_gap_eV": 0.0, "magnetic_order": "ferromagnetic"}, "notes_on_the_results": {"notes": ["The valence and conduction bands overlap, by at least 0.34 eV.", "It is a half-metal in HSE06: the minority spin has a gap of 1.46 eV, with the Fermi level about 1.1 eV above the gap's lower edge.", "In r²SCAN it isn't a half-metal."]}, "run_times": {"this_property": ["HSE06 single point with band energies, 2 runs (12 atoms, 90 k-points, bands at 14 k-points, spin-polarised): 2.2 to 2.5 min each on 16 vCPUs (AMD EPYC).", "PBEsol+U single point, 2 runs (12 atoms, 16 k-points, spin-polarised): 9 to 11 s each on 4 vCPUs (AMD EPYC).", "PBEsol+U search for the lowest filling of the orbitals (12 atoms, 16 k-points, spin-polarised, light settings): 26 s on 4 vCPUs (AMD EPYC).", "Together these used 79 vCPU-minutes."]}}